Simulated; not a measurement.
{"stack_from_the_bottom_up": "MoSi2(110) | C54 TiSi2(001)", "subject": "The electrical resistance and the adhesion of a clean, sharp join of two conductors, as at the floor of a via in a chip's wiring.", "series": ["Sharp joins with MoSi2(110) (what changes is the other conductor, and with it the match of the lattices)", "Sharp joins with C54 TiSi2(001) (what changes is the other conductor, and with it the match of the lattices)"], "method": {"structure": "Plane-wave PAW r²SCAN in our DFT code, at 0 K, with a smooth cutoff centred on 450 eV and no spin–orbit coupling. The slab has 30 atoms and 19 Å², with vacuum beyond it and a dipole correction. Its crystals share one plane lattice, at which each bulk was relaxed along the normal. Each lead's outer planes keep that bulk's spacing, and the upper ones move as one block. The rest was relaxed with 40 k-points in the plane and 0.2 eV of Gaussian smearing, without spin.", "search": "The learned potentials PET-MAD-XS and PET-MAD proposed forms, in 360 relaxations and short anneals. Those varied each crystal's translation and twin, and the number of each lead's atoms at its face (by whole formula units), which come from or go to its bulk. 2 of 2 independent searches ended within 0.01 J/m² of PET-MAD's lowest. r²SCAN relaxed 4 forms, and the lowest that kept both leads' crystals whole is given, whose start PET-MAD had put 0.05 J/m² over its own. The faces, their terminations and orientation, and the repeat were chosen, and not searched. The interfaces were kept sharp, so mixing and reaction weren't tried.", "resistance": "Landauer transmission at zero bias between two semi-infinite perfect crystals, from plane-wave PAW DFT in our DFT code, in r²SCAN, PBEsol and LAK (the meta-GGA of Lebeda, Aschebrock and Kümmel), all on one structure. The junction's potential comes from a slab of 63 atoms, with about 15 Å or more of each crystal, k-points that span 38 Å or more, a Gaussian smearing of 0.1 eV and no search for lower electronic states. Each crystal's potential comes from a bulk run of its own. The plane waves fade out smoothly around 450 eV in r²SCAN, 330 eV in PBEsol and 570 eV in LAK. The conductance per area, G, is averaged over the electrons' energies at 300 K, with the atoms at rest, and is summed over 1,944 inequivalent k-points in r²SCAN, which the program refined. With G₁ and G₂ the perfect crystals' ballistic conductances, the specific resistance is 1/G − (1/G₁ + 1/G₂)/2, a formula that takes the arriving electrons' directions to be randomised. 1 fΩ m² is 10⁻¹⁵ Ω m².", "adhesion": "The work of adhesion parts two materials. A bare lead is left with a perfect, pure face, for which any atoms come from or go to its bulk. Each half keeps the stack's plane lattice, and was shaken and relaxed by r²SCAN, with no search for reconstructions. The energies are single points with 84 k-points and 0.15 eV of smearing, extrapolated to none, each with a search for lower electronic states, which tries other magnetic orders in r²SCAN only. PBEsol and RPBE use r²SCAN's structures, scaled evenly to their own mean volume of the two leads."}, "checks_and_errors": {"resistance": "This method missed its lab check. On sharp joins of 27 pairs of elemental metals, the main method differed from the resistances measured in cold, mostly sputtered multilayers by a factor of 1.8 on average, with 16 too high, and several off by over threefold. A magnet counted by a quarter of the sum of its two spins' resistances. Without the 4 pairs that mix most in those samples the mean factor was 1.6. Where two pairs' measurements differ by over 75%, it ordered them rightly 83% of the time. Through a layer of h-BN it was many orders of magnitude under the one measurement, whose transferred sheet may not have been in clean contact. We found no usable measurement for a conducting liner, a residue or a compound's join. As a second code, SIESTA with TBtrans repeated 88 of our smaller junctions in PBEsol, on the same structures and by the same formula. Of those, 53 had a liner or residue, and 81 were drawn at random. It gave no result on 2 more. It hadn't finished 2 more. Our DFT code's whole resistance differed from SIESTA's by a median 1.9%, and by at most 17%.", "adhesion": "Works of adhesion missed our lab check, on 12 similar pairs, nearly all with Cu. Clean cells at 0 K differed from the measurements, most of which were made hot, by 99% of their size on average (10 too high).", "our_tests_of_these_stacks": "In 12 stacks, longer leads with refined k-points moved the resistance by under 4%, but by 9% through graphene. In eight, denser k-points moved the work by under 1%. Relaxing 4 Å more of each lead moved the work by up to 3%, and the resistance by up to 4% in six joins and by 5, 9 and 21% through three crystalline films. In 12 joins drawn at random, a search of twice the effort from another seed found a form over 0.01 J/m² lower once, by 0.02 J/m². Another orientation can change both values far more. ", "limits": "A real join is often rough, mixed or contaminated. A small repeat has no widely spaced misfit dislocations, and fixes the crystals' orientation and strain."}, "layers_in_r²SCAN": {"lower MoSi2": {"crystal": "C11b", "surface_cells": 1, "principal_strains_in_the_plane_percent": [2.8, 2.6], "strain_along_the_normal_percent": -0.9}, "upper TiSi2": {"crystal": "C54", "axes_of_its_indices_A": [4.8, 8.2, 8.5], "surface_cells": 1, "principal_strains_in_the_plane_percent": [-2.5, -2.6], "strain_along_the_normal_percent": 0.7, "least_angle_between_its_closest_rows_and_those_of_the_crystal_below_deg": 0}, "atoms_added_to_the_lower_and_the_upper_lead's_perfect_face": [0, 0]}, "resistance": {"by_method": {"r²SCAN": {"specific_resistance_fOhm_m2": 11.0, "conductance_per_fOhm_m2": 0.06133, "perfect_crystal's_ballistic_conductance_per_fOhm_m2": {"lower MoSi2": 0.115, "upper TiSi2": 0.556}, "percent_of_channels_reflected": {"lower MoSi2": 46.5, "upper TiSi2": 89.0}, "percent_that_must_reflect_for_want_of_a_channel_at_the_same_wavevector_of_this_cell": {"lower MoSi2": 14.0, "upper TiSi2": 82.0}, "program's_estimate_of_the_k_sum's_error_in_the_conductance_percent": 0.8}, "PBEsol": {"specific_resistance_fOhm_m2": 9.85, "conductance_per_fOhm_m2": 0.06745, "perfect_crystal's_ballistic_conductance_per_fOhm_m2": {"lower MoSi2": 0.123, "upper TiSi2": 0.555}, "percent_of_channels_reflected": {"lower MoSi2": 45.0, "upper TiSi2": 87.8}, "percent_that_must_reflect_for_want_of_a_channel_at_the_same_wavevector_of_this_cell": {"lower MoSi2": 13.0, "upper TiSi2": 81.0}, "program's_estimate_of_the_k_sum's_error_in_the_conductance_percent": 0.7}, "LAK": {"specific_resistance_fOhm_m2": 12.5, "conductance_per_fOhm_m2": 0.05495, "perfect_crystal's_ballistic_conductance_per_fOhm_m2": {"lower MoSi2": 0.105, "upper TiSi2": 0.557}, "percent_of_channels_reflected": {"lower MoSi2": 47.7, "upper TiSi2": 90.1}, "percent_that_must_reflect_for_want_of_a_channel_at_the_same_wavevector_of_this_cell": {"lower MoSi2": 15.0, "upper TiSi2": 84.0}, "program's_estimate_of_the_k_sum's_error_in_the_conductance_percent": 0.8}}, "range_across_methods_as_percent_of_their_mean": 24.2, "what_it_adds_to_a_via_of_10_by_10_nm_in_r²SCAN_ohm": 110, "specific_resistance_if_the_join_scattered_every_electron_at_random_from_r²SCAN's_leads_fOhm_m2": 5.26}, "adhesion": {"lower MoSi2 | upper TiSi2": {"work_of_adhesion_J_m2": {"r²SCAN": 4.14, "PBEsol": 4.44, "RPBE": 3.64}, "work_functions_of_the_parted_faces_in_r²SCAN_eV": {"lower half": 4.17, "upper half": 3.71}}}, "with_copper_for_comparison": {"Cu(111) | MoSi2(110)": {"specific_resistance_fOhm_m2": {"r²SCAN": 14.8, "PBEsol": 13.5, "LAK": 16.3}, "work_of_adhesion_J_m2": {"r²SCAN": 2.84, "PBEsol": 3.14, "RPBE": 2.22}}, "Cu(111) | C54 TiSi2(001)": {"specific_resistance_fOhm_m2": {"r²SCAN": 1.87, "PBEsol": 1.87, "LAK": 1.88}, "work_of_adhesion_J_m2": {"r²SCAN": 2.52, "PBEsol": 2.77, "RPBE": 1.93}}}, "bonds_and_charges_in_r²SCAN": {"lower MoSi2 | upper TiSi2": {"spacing_of_the_two_first_layers_A": 2.17, "their_ranges_of_heights_A": [0.01, 0.03], "pairs_of_the_two_materials": {"Si-Si": {"shortest_A": 2.53, "within_2.66_A": {"per_nm2": 10.7, "mean_A": 2.53}}, "Si-Ti": {"shortest_A": 2.55, "within_3.07_A": {"per_nm2": 10.7, "mean_A": 2.55}}, "Mo-Si": {"shortest_A": 2.57, "within_3.07_A": {"per_nm2": 10.7, "mean_A": 2.57}}, "Mo-Ti": {"shortest_A": 3.15, "within_3.48_A": {"per_nm2": 10.7, "mean_A": 3.15}}}, "atoms_at_the_interface": {"lower MoSi2": {"Si": {"atoms": 2, "mean_bader_charge_e": -0.24}, "Mo": {"atoms": 1, "mean_bader_charge_e": 0.2}}, "upper TiSi2": {"Ti": {"atoms": 1, "mean_bader_charge_e": 1.24}, "Si": {"atoms": 2, "mean_bader_charge_e": -0.49}}}}, "the leads' deeper relaxed planes": {"lower MoSi2": {"Si": {"atoms": 4, "mean_bader_charge_e": -0.11}, "Mo": {"atoms": 2, "mean_bader_charge_e": 0.22}}, "upper TiSi2": {"Ti": {"atoms": 2, "mean_bader_charge_e": 1.24}, "Si": {"atoms": 4, "mean_bader_charge_e": -0.61}}}, "net_bader_charge_e_per_nm2": {"lower MoSi2": -1.6, "upper TiSi2": 1.6}}, "notes": ["In r²SCAN, PBEsol and LAK: a crystal has few channels. "], "structure": {"about": "The relaxed slab. Its first 6 atoms and its next 6 are perfect crystal, which the lower and the upper lead continue.", "cell_A": [[4.6374, 0.0, 0.0], [2.3027, 4.0253, 0.0], [0.0, 0.0, 33.0]], "atoms_A": [["Si", 2.334, 1.354, 8.745], ["Si", 4.606, 2.672, 8.745], ["Mo", 0.0, 0.0, 8.745], ["Si", 5.804, 3.366, 6.5], ["Si", 1.136, 0.659, 6.5], ["Mo", 3.47, 2.013, 6.5], ["Ti", 1.153, 2.008, 24.127], ["Si", 3.497, 3.367, 24.127], ["Si", 3.447, 0.649, 24.127], ["Ti", 2.304, 4.021, 26.271], ["Si", 4.598, 2.661, 26.271], ["Si", 2.345, 1.355, 26.271], ["Si", 5.748, 3.384, 15.438], ["Si", 1.193, 0.634, 15.438], ["Mo", 3.471, 2.009, 15.448], ["Si", 2.331, 1.35, 13.228], ["Si", 4.61, 2.67, 13.228], ["Mo", 0.0, -0.003, 13.235], ["Si", 5.805, 3.366, 10.982], ["Si", 1.136, 0.657, 10.982], ["Mo", 3.47, 2.011, 10.985], ["Ti", 1.151, 2.009, 17.587], ["Si", 3.544, 0.638, 17.617], ["Si", 3.396, 3.379, 17.617], ["Ti", 4.622, 4.021, 19.778], ["Si", 4.637, 1.295, 19.787], ["Si", 2.304, 2.721, 19.787], ["Ti", 3.471, 2.008, 21.954], ["Si", 1.114, 0.663, 21.949], ["Si", 5.827, 3.354, 21.949]]}, "run_times": ["r²SCAN relaxation of a bulk crystal, in our DFT code, 2 runs (3 to 6 atoms): 11 to 24 s each on 16 vCPUs (AMD EPYC).", "r²SCAN relaxation of the bulk crystals on their common plane lattice, in our DFT code (3 atoms): 35 s on 16 vCPUs (AMD EPYC).", "search for the stack's forms with the learned potentials PET-MAD-XS and PET-MAD, 2 runs (30 atoms): 154 to 217 s each on 16 vCPUs (AMD EPYC, Intel Xeon).", "r²SCAN relaxation of the stack, in our DFT code, 4 runs (30 atoms): 58 to 84 s each on 16 vCPUs (Intel Xeon).", "r²SCAN single point, in our DFT code, 3 runs (15 to 30 atoms): 88 to 255 s each on 16 vCPUs (AMD EPYC, Intel Xeon).", "r²SCAN relaxation of one of the parted halves, in our DFT code, 2 runs (15 atoms): 14 to 22 s each on 16 vCPUs (AMD EPYC, Intel Xeon).", "PBEsol relaxation of a bulk crystal, in our DFT code, 2 runs (3 to 6 atoms): 13 to 32 s each on 16 vCPUs (AMD EPYC).", "PBEsol single point, in our DFT code, 3 runs (15 to 30 atoms): 44 to 80 s each on 16 vCPUs (AMD EPYC, Intel Xeon).", "RPBE relaxation of a bulk crystal, in our DFT code, 2 runs (3 to 6 atoms): 14 to 37 s each on 16 vCPUs (AMD EPYC).", "RPBE single point, in our DFT code, 3 runs (15 to 30 atoms): 59 to 103 s each on 16 vCPUs (AMD EPYC, Intel Xeon).", "r²SCAN transmission in our DFT code, 2 runs (63 atoms): 248 to 1,390 s each on 16 vCPUs (AMD EPYC).", "PBEsol transmission in our DFT code, 2 runs (63 atoms): 892 to 1,588 s each on 16 vCPUs (Intel Xeon).", "LAK transmission in our DFT code, 2 runs (63 atoms): 929 to 8,631 s each on 16 vCPUs (Intel Xeon)."]}